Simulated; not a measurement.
{"formula": "Sr4Mg", "space_group": "I4/mmm", "property": "magnetic moments under pressure", "method": {"name": "r²SCAN, from cells of slightly less and more volume with the shape and atoms relaxed, at 0 K", "program": "dft", "known_error": "In our tests of r²SCAN on three strongly magnetic metals, the net moment's fall with pressure was within 12% of the measured one in two of them, but three times too small in YFe₂, and in 29 crystals whose d ln m/d ln V was 1 or more, another meta-GGA found no magnetic order in half, and typically differed by a factor of two in the rest."}, "caution": "Some of these results are doubtful; see the notes after them.", "structure": {"cell": {"a": 4.251, "c": 27.195}, "sites": [["Sr", "4e", 0, 0, 0.1917], ["Sr", "4e", 0, 0, 0.425], ["Mg", "2a", 0, 0, 0]], "relaxed_in": "r²SCAN", "starting_structure": "a calculated one from the Alexandria database"}, "values": {"log_moment_slope_with_log_volume": -0.19, "hydrostatic_bulk_modulus_GPa": 14.4}, "ground_state": {"method": "r²SCAN", "program": "dft", "energy_above_hull_meV_per_atom": 23, "magnetic_order": "ferromagnetic", "kind_of_order_is_decided_in_this_method": false}, "notes_on_the_results": {"notes": ["With 2% less and more volume (steps of 0.02 in ln V), and the shape and atoms relaxed, in the same magnetic order, the pressure changes by +0.30 and −0.28 GPa, which is a bulk modulus of 14.4 GPa. Each 1% of volume changes a by 0.35% and c by 0.31%.", "The integral of the spin density's size, which is 0.25 μB per atom, changes by +0.39% when squeezed and by −0.35% when stretched, so d ln m/d ln V is −0.19. The net moment changes by 0.000 and +0.001 μB per formula unit.", "Its elastic constants didn't settle whether the structure is mechanically stable, and these results are for it with its symmetry kept.", "The remaining notes are on the crystal's structure and ground state.", "The magnetic order is undecided, since no order with opposed spins was tried. DFT often gives a metal weak moments that the real one lacks, so this one's may not be real."]}, "run_times": {"this_property": ["r²SCAN relaxation in a fixed cell, 5 runs (5 atoms, 400 k-points, spin-polarised): from 14 s (2 steps) to 56 s (3 steps) on 16 vCPUs, summing to 2.4 min."]}}